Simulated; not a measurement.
{"formula": "Ba3Zr2VO9", "space_group": "C2/m", "property": "magnetic ordering temperature, exchange couplings and magnons", "method": {"name": "r²SCAN+U (U = 1 eV on V) fit to collinear orders' energies, with a classical Monte Carlo", "program": "The DFT code and UppASD 6.0.2", "known_error": "On oxides and fluorides with a U it was mostly too low, and came within a quarter of the measured ordering temperature for 7 of 9 in our first test but only 1 of 11 in a second, where it gave 0.1 to 2 times the measured one, and it was far too high for a ferromagnetic iodide."}, "notes": ["These values belong to the calculated collinear order, which may well not be the real one, and another order would have others.", "The couplings are from the energies of collinear orders, with the relaxed crystal held. 17 runs were made, in cells of up to 60 atoms. The k-meshes have 12 to 24 points.", "The Curie–Weiss temperature is much rougher than an ordering temperature, and can have the wrong sign where couplings compete.", "A coupling's neighbours are the number of such pairs that an atom of its first site has, on average.", "With the same couplings, quantum spins S would have mean-field and Curie–Weiss temperatures (S + 1)/S times as large as these classical ones.", "With a U the couplings and magnons may still be too strong. Classical spins order too low, which can hide that in the temperature.", "The remaining notes are on the crystal's structure and ground state.", "r²SCAN+U can choose the wrong magnetic order, or give one to a crystal that really has none.", "A U can give moments to a compound with one d electron that really has none, as it does the metal SrVO₃, and VO₂, whose ions really pair.", "With a U, an order of the d orbitals can distort a crystal far more than it really does."], "caution": "Some of these results are doubtful; see the notes after them.", "values": {"neel_temperature_K": null, "mean_field_temperature_K": 24, "curie_weiss_temperature_K": -26, "model_keeps_the_order": null, "magnon_bandwidth_meV": null, "mean_spins_with_what_they_induce_μB": {"V": 1.0}, "chief_couplings": [{"pair": "V–V", "distance_Å": 5.81, "neighbours": 4, "spins": "half opposed", "J_meV": 0.03}, {"pair": "V–V", "distance_Å": 5.85, "neighbours": 2, "spins": "opposed", "J_meV": -3.12}, {"pair": "V–V", "distance_Å": 9.15, "neighbours": 4, "spins": "half opposed", "J_meV": -0.13}]}, "structure": {"cell": {"a": 10.038, "b": 5.851, "c": 7.137, "beta": 90.82}, "sites": [["Ba", "2a", 0, 0, 0], ["Ba", "4i", 0.334, 0, 0.3362], ["Zr", "4i", 0.3341, 0, 0.826], ["V", "2c", 0, 0, 0.5], ["O", "2b", 0, 0.5, 0], ["O", "4e", 0.25, 0.25, 0], ["O", "4i", 0.1522, 0, 0.6569], ["O", "8j", 0.0844, 0.2442, 0.3409]], "relaxed_in": "r²SCAN+U (U = 1 eV on V)", "starting_structure": "a calculated one from the Alexandria database"}, "ground_state": {"method": "r²SCAN+U", "program": "dft", "energy_above_hull_meV_per_atom": 28, "magnetic_order": "antiferromagnetic"}, "notes_on_the_results": {"notes": ["They are fitted to E = −Σ J e·e over pairs of unit vectors, so a positive J favours parallel spins. There are 7 couplings, out to 9.2 Å, which take in those of longer bonds. Of the couplings, 2 are too small to tell from none, and taken as none. The fit misses the energies by 0.02 meV per spin, where those energies span 6.6 meV per spin.", "All of one atom's couplings add up to: V +6.22 meV. In such a sum each counts as positive where it favours this order. In the model, parallel spins lie 6.4 meV per spin above this order, with the structure held.", "Cooled in UppASD, the model ends in another collinear order, 0.03 meV per spin below this order. That gain is 0.8% of the cooled state's energy. In that state the V–V pairs at 5.81 Å that are opposed in this order have a mean cosine of +1.00, and the V–V pairs at 5.81 Å that are parallel in this order have a mean cosine of −1.00. The gain is under twice what the fit misses its own energies by, so it doesn't show which state is really lower.", "In a classical Monte Carlo (UppASD) the cooled state orders at 2.2 K, against 24 K in mean field. Since that state isn't the collinear order that was calculated, only the mean-field figure, which is nearly the same for both, is given as a value. Its couplings of over a twentieth of the strongest join the spins only into chains. The Monte Carlo's figure then rests on what little holds the order together, and on the shape of the sample that was simulated, so it isn't given as a value. Whether and where the real crystal orders would also depend on quantum fluctuations and on the anisotropy, which is left out.", "The remaining notes are on the crystal's structure and ground state.", "The crystal's relaxation began in space group P-3m1 with 15 atoms in the primitive cell, and didn't keep that symmetry.", "The lowest calculated mixture of competing phases rests on the fitted energy of V, with which that metal's compounds are usually off by 0.1 eV for each of its atoms, and seldom by over 0.3. Alloys and other metal-rich compounds of V are left out in r²SCAN+U, and one of them might lower the mixture."]}, "run_times": {"this_property": ["r²SCAN+U single point, 17 runs (spin-polarised): from 16 s (30 atoms, 24 k-points) to 49 s (60 atoms, 12 k-points) on 16 vCPUs (AMD EPYC), summing to 9.8 min.", "UppASD, classical Heisenberg Monte Carlo temperature scan with the model's ground state (2 spins and 10 couplings per cell, supercells of some thousands of spins): 46 s on 16 vCPUs (AMD EPYC).", "Together these used 2.8 vCPU-hours."]}}